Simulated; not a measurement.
{"material": "TiN(001) on Mo-ended Mo₂B(001) (CuAl₂ structure)", "family": "metal films on borides", "design": {"metal": "TiN(001)", "substrate": "Mo2B(001):Mo"}, "interface": "TiN(001) on Mo-ended Mo₂B(001) (CuAl₂ structure)", "metal_structure": "rock salt", "model": "A clean film on a clean face, at 0 K. It is strained to a common cell with at least six of its atoms to a layer, and never to a smaller one or a multiple of that, even where the two lattices match, so it usually meets the face at many different sites. The work of adhesion is the work to part them, or twice the metal's surface energy if that is less. The contact angle follows from it by the Young–Dupré equation.", "method": "r²SCAN+rVV10 with PAW at 450 eV, in the DFT code. The learned potential PET-MAD searched for the face's reconstruction and the film's placing, and DFT relaxed the lowest that it found, with the ceramic's lower half held and the film's outer layers rigid. There is no dipole correction. The metal's surface energy is for the film's own strain, by r²SCAN+rVV10, with its own PAW datasets and a smooth cutoff centred on 510 eV. The crystal was strained in the plane as the film is, and its planes' spacing was relaxed. A slab of eight such planes, with one cell in the plane and so no room to reconstruct, was relaxed, and counted from that crystal. With no strain that method gives 1.77 J/m², against 1.78 at 450 eV in the DFT code. Each material's crystal, the ceramic's surface energy and an insulator's band edges were calculated once beforehand, and aren't among this design's timed runs. The crystals and edges are from the DFT code, and a surface energy whose method isn't given above is from the DFT code.", "check_against_measurements": {"summary": "The work of adhesion was compared with published wetting, mostly read at second hand (Samsonov 1973, Passerone 2006 and 2007, and others). Nearly all is of liquid drops, whose works were divided by 0.78, the median ratio of the liquids' measured tensions to the calculated surface energies. On 18 pairs, changes were 1.21 J/m² off, against 1.36 for predicting none. All 18 were calculated to wet fully, though 13 were measured at over 90°, perhaps on oxidised faces. Each value is then twice the metal's surface energy, whatever the substrate. With one disputed pair, Cu on TiB₂, the method is no better than predicting no change. The height is unchecked. Those pairs are all on TiB₂, ZrB₂ and HfB₂, so the other borides are unchecked, as are films of Sb, Bi and compounds.", "properties": {"work of adhesion": {"bar": "missed, with an error in a change of 1.21 J/m² where at most 0.45 was allowed, and 55% of signs right where 80% were needed", "least_change_taken_as_resolved": "1.3 J/m²"}}}, "warnings": ["This face's ending names its highest atoms, or an ionic crystal's highest cation, which needn't make up its whole outer plane.", "The film is perfectly ordered, and none of its elements is let gather at a face. Its contact angle is only formal."], "caution": "Some of these results are doubtful; see the notes after them.", "work_of_adhesion_J_per_m2": 3.14, "work_to_part_J_per_m2": 3.14, "work_to_part_before_sides_relax_J_per_m2": 3.9, "work_to_part_by_PET_MAD_J_per_m2": 2.18, "given_back_as_sides_relax_J_per_m2": {"film": 0.4, "ceramic": 0.36}, "contact_angle_degrees": 50, "metal_surface_energy_J_per_m2": 1.92, "ceramic_surface_energy_mean_of_both_faces_J_per_m2": 3.36, "first_layer_above_highest_ceramic_atom_angstrom": 2.05, "first_layer_to_nearest_ceramic_atom": {"N–Mo": {"least_angstrom": 2.09, "mean_angstrom": 2.33, "film_atoms": 13, "film_atoms_near_the_least": 11, "near_means_within_angstrom": 0.35}, "N–B": {"least_angstrom": 3.33, "mean_angstrom": 3.71, "film_atoms": 13, "film_atoms_near_the_least": 6, "near_means_within_angstrom": 0.35}, "Ti–Mo": {"least_angstrom": 2.58, "mean_angstrom": 2.66, "film_atoms": 13, "film_atoms_near_the_least": 13, "near_means_within_angstrom": 0.35}, "Ti–B": {"least_angstrom": 3.23, "mean_angstrom": 3.67, "film_atoms": 13, "film_atoms_near_the_least": 5, "near_means_within_angstrom": 0.35}}, "in_the_top_angstrom_of_a_cell_of_the_bare_face": "4 Mo and 1 B", "area_angstrom2": 122.3, "film_principal_strains": [0.0268, 0.0268], "angle_as_laid_between_film_shortest_in_plane_bond_and_face_shortest_repeat_degrees": 11.3, "k_mesh": [3, 3, 1], "crystals": ["Mo₂B is indexed in I4/mcm, with a = 5.530 Å, c = 4.740 Å, as DFT relaxed it. It started from the Crystallography Open Database's entry 1511240, which PET-MAD relaxed first."], "structure_relaxed_by_PET_MAD": {"cell_angstrom": [[11.06, 0.0, 0.0], [0.0, 11.06, 0.0], [0.0, 0.0, 27.369]], "elements": ["Mo", "Mo", "Mo", "Mo", "Mo", "Mo", "Mo", "Mo", "Mo", "Mo", "Mo", "Mo", "Mo", "Mo", "Mo", "Mo", "B", "B", "B", "B", "B", "B", "B", "B", "Mo", "Mo", "Mo", "Mo", "Mo", "Mo", "Mo", "Mo", "Mo", "Mo", "Mo", "Mo", "Mo", "Mo", "Mo", "Mo", "B", "B", "B", "B", "B", "B", "B", "B", "Mo", "Mo", "Mo", "Mo", "Mo", "Mo", "Mo", "Mo", "Mo", "Mo", "Mo", "Mo", "Mo", "Mo", "Mo", "Mo", "B", "B", "B", "B", "B", "B", "B", "B", "Mo", "Mo", "Mo", "Mo", "Mo", "Mo", "Mo", "Mo", "Mo", "Mo", "Mo", "Mo", "Mo", "Mo", "Mo", "Mo", "B", "B", "B", "B", "B", "B", "B", "B", "Ti", "Ti", "Ti", "Ti", "Ti", "Ti", "Ti", "Ti", "Ti", "Ti", "Ti", "Ti", "Ti", "N", "N", "N", "N", "N", "N", "N", "N", "N", "N", "N", "N", "N", "Ti", "Ti", "Ti", "Ti", "Ti", "Ti", "Ti", "Ti", "Ti", "Ti", "Ti", "Ti", "Ti", "N", "N", "N", "N", "N", "N", "N", "N", "N", "N", "N", "N", "N", "Ti", "Ti", "Ti", "Ti", "Ti", "Ti", "Ti", "Ti", "Ti", "Ti", "Ti", "Ti", "Ti", "N", "N", "N", "N", "N", "N", "N", "N", "N", "N", "N", "N", "N", "Ti", "Ti", "Ti", "Ti", "Ti", "Ti", "Ti", "Ti", "Ti", "Ti", "Ti", "Ti", "Ti", "N", "N", "N", "N", "N", "N", "N", "N", "N", "N", "N", "N", "N"], "positions_angstrom": [[3.608, 9.817, 13.45], [3.877, 4.608, 13.423], [9.0, 10.105, 13.301], [9.202, 4.731, 13.101], [0.814, 9.198, 13.142], [0.863, 3.849, 13.46], [6.488, 9.104, 13.199], [6.768, 3.553, 13.458], [1.99, 6.692, 13.446], [1.717, 0.836, 13.449], [7.364, 6.592, 13.343], [7.277, 0.946, 13.036], [4.636, 7.3, 13.033], [4.618, 1.686, 13.4], [10.0, 7.455, 13.36], [9.885, 1.948, 13.445], [2.738, 8.303, 11.933], [2.737, 2.762, 12.472], [8.308, 8.289, 11.94], [8.34, 2.796, 11.918], [-0.139, 0.069, 12.365], [0.076, 5.634, 12.278], [5.427, -0.13, 12.242], [5.655, 5.428, 12.241], [0.895, 7.342, 10.962], [0.942, 1.836, 11.062], [6.446, 7.331, 10.883], [6.412, 1.829, 10.906], [3.705, 6.397, 10.918], [3.672, 0.945, 11.044], [9.269, 6.44, 10.911], [9.264, 0.912, 10.945], [4.601, 9.241, 10.909], [4.577, 3.67, 11.034], [10.154, 9.282, 10.937], [10.226, 3.716, 10.931], [1.792, 10.193, 10.964], [1.855, 4.578, 11.045], [7.331, 10.153, 10.89], [7.362, 4.626, 10.938], [2.741, 8.295, 9.869], [2.76, 2.761, 9.746], [8.306, 8.298, 9.832], [8.315, 2.77, 9.87], [0.011, 0.024, 9.656], [0.029, 5.523, 9.668], [5.498, 0.011, 9.683], [5.52, 5.5, 9.676], [3.703, 10.123, 8.545], [3.703, 4.593, 8.545], [9.233, 10.123, 8.545], [9.233, 4.593, 8.545], [0.938, 9.233, 8.545], [0.938, 3.702, 8.545], [6.468, 9.233, 8.545], [6.468, 3.702, 8.545], [1.828, 6.468, 8.545], [1.828, 0.938, 8.545], [7.358, 6.468, 8.545], [7.358, 0.938, 8.545], [4.593, 7.358, 8.545], [4.593, 1.828, 8.545], [10.123, 7.358, 8.545], [10.123, 1.828, 8.545], [0.0, 11.06, 7.391], [0.0, 5.53, 7.391], [5.53, 11.06, 7.391], [5.53, 5.53, 7.391], [2.765, 8.295, 7.383], [2.765, 2.765, 7.383], [8.295, 8.295, 7.383], [8.295, 2.765, 7.383], [0.929, 7.368, 6.202], [0.929, 1.838, 6.202], [6.459, 7.368, 6.202], [6.459, 1.838, 6.202], [3.692, 6.459, 6.202], [3.692, 0.929, 6.202], [9.222, 6.459, 6.202], [9.222, 0.929, 6.202], [4.601, 9.222, 6.202], [4.601, 3.692, 6.202], [10.132, 9.222, 6.202], [10.132, 3.692, 6.202], [1.838, 10.131, 6.202], [1.838, 4.601, 6.202], [7.368, 10.131, 6.202], [7.368, 4.601, 6.202], [2.765, 8.295, 5.5], [2.765, 2.765, 5.5], [8.295, 8.295, 5.5], [8.295, 2.765, 5.5], [0.0, 11.06, 5.506], [0.0, 5.53, 5.506], [5.53, 11.06, 5.506], [5.53, 5.53, 5.506], [16.891, 10.111, 15.533], [10.293, 10.838, 15.525], [7.642, 12.53, 15.558], [14.408, 11.696, 15.682], [11.914, 13.321, 15.674], [9.362, 14.938, 15.527], [6.448, 16.643, 15.565], [16.015, 14.174, 15.692], [13.514, 15.81, 15.682], [11.079, 17.461, 15.554], [8.42, 8.317, 15.492], [15.127, 18.439, 15.55], [12.761, 9.105, 15.585], [14.829, 9.563, 15.555], [8.129, 10.369, 15.487], [16.485, 12.121, 15.56], [12.345, 11.273, 15.588], [9.77, 12.901, 15.564], [7.106, 14.632, 15.551], [15.553, 16.259, 15.586], [13.98, 13.75, 15.74], [11.46, 15.383, 15.585], [9.052, 17.172, 14.853], [6.374, 7.768, 15.25], [13.1, 17.972, 15.562], [10.644, 8.623, 15.361], [6.34, 7.8, 17.601], [10.57, 8.627, 17.59], [8.046, 10.339, 17.601], [14.856, 9.498, 17.659], [12.272, 11.186, 17.692], [9.716, 12.914, 17.669], [7.186, 14.642, 17.652], [16.56, 12.048, 17.688], [13.978, 13.753, 17.752], [11.385, 15.473, 17.698], [8.868, 17.164, 17.744], [15.669, 16.34, 17.707], [13.116, 18.022, 17.672], [16.98, 9.922, 17.61], [10.168, 10.768, 17.624], [7.61, 12.484, 17.634], [14.415, 11.621, 17.714], [11.846, 13.327, 17.712], [9.288, 15.051, 17.628], [6.749, 16.749, 17.608], [16.116, 14.188, 17.714], [13.536, 15.889, 17.713], [10.985, 17.58, 17.619], [8.459, 8.214, 17.591], [15.255, 18.449, 17.63], [12.704, 9.075, 17.649], [16.96, 9.93, 19.756], [10.154, 10.781, 19.756], [7.602, 12.482, 19.756], [14.408, 11.631, 19.756], [11.856, 13.333, 19.756], [9.303, 15.034, 19.756], [6.751, 16.736, 19.756], [16.11, 14.184, 19.756], [13.557, 15.885, 19.756], [11.005, 17.587, 19.756], [8.452, 8.228, 19.756], [15.259, 18.438, 19.756], [12.706, 9.079, 19.756], [14.833, 9.504, 19.756], [8.027, 10.355, 19.756], [16.535, 12.057, 19.756], [12.281, 11.206, 19.756], [9.729, 12.908, 19.756], [7.176, 14.609, 19.756], [15.684, 16.311, 19.756], [13.983, 13.758, 19.756], [11.43, 15.46, 19.756], [8.878, 17.162, 19.756], [6.326, 7.803, 19.756], [13.132, 18.012, 19.756], [10.579, 8.654, 19.756], [6.326, 7.803, 21.869], [10.579, 8.654, 21.869], [8.027, 10.355, 21.869], [14.833, 9.504, 21.869], [12.281, 11.206, 21.869], [9.729, 12.908, 21.869], [7.176, 14.609, 21.869], [16.535, 12.057, 21.869], [13.982, 13.758, 21.869], [11.43, 15.46, 21.869], [8.878, 17.162, 21.869], [15.684, 16.311, 21.869], [13.132, 18.012, 21.869], [16.96, 9.93, 21.869], [10.154, 10.781, 21.869], [7.602, 12.482, 21.869], [14.408, 11.631, 21.869], [11.856, 13.333, 21.869], [9.303, 15.034, 21.869], [6.751, 16.736, 21.869], [16.11, 14.184, 21.869], [13.557, 15.885, 21.869], [11.005, 17.587, 21.869], [8.452, 8.228, 21.869], [15.259, 18.438, 21.869], [12.706, 9.079, 21.869]]}, "structure_relaxed_by_DFT": {"cell_angstrom": [[11.06, 0.0, 0.0], [0.0, 11.06, 0.0], [0.0, 0.0, 27.369]], "elements": ["Mo", "Mo", "Mo", "Mo", "Mo", "Mo", "Mo", "Mo", "Mo", "Mo", "Mo", "Mo", "Mo", "Mo", "Mo", "Mo", "B", "B", "B", "B", "B", "B", "B", "B", "Mo", "Mo", "Mo", "Mo", "Mo", "Mo", "Mo", "Mo", "Mo", "Mo", "Mo", "Mo", "Mo", "Mo", "Mo", "Mo", "B", "B", "B", "B", "B", "B", "B", "B", "Mo", "Mo", "Mo", "Mo", "Mo", "Mo", "Mo", "Mo", "Mo", "Mo", "Mo", "Mo", "Mo", "Mo", "Mo", "Mo", "B", "B", "B", "B", "B", "B", "B", "B", "Mo", "Mo", "Mo", "Mo", "Mo", "Mo", "Mo", "Mo", "Mo", "Mo", "Mo", "Mo", "Mo", "Mo", "Mo", "Mo", "B", "B", "B", "B", "B", "B", "B", "B", "Ti", "Ti", "Ti", "Ti", "Ti", "Ti", "Ti", "Ti", "Ti", "Ti", "Ti", "Ti", "Ti", "N", "N", "N", "N", "N", "N", "N", "N", "N", "N", "N", "N", "N", "Ti", "Ti", "Ti", "Ti", "Ti", "Ti", "Ti", "Ti", "Ti", "Ti", "Ti", "Ti", "Ti", "N", "N", "N", "N", "N", "N", "N", "N", "N", "N", "N", "N", "N", "Ti", "Ti", "Ti", "Ti", "Ti", "Ti", "Ti", "Ti", "Ti", "Ti", "Ti", "Ti", "Ti", "N", "N", "N", "N", "N", "N", "N", "N", "N", "N", "N", "N", "N", "Ti", "Ti", "Ti", "Ti", "Ti", "Ti", "Ti", "Ti", "Ti", "Ti", "Ti", "Ti", "Ti", "N", "N", "N", "N", "N", "N", "N", "N", "N", "N", "N", "N", "N"], "positions_angstrom": [[3.582, 9.816, 13.424], [3.881, 4.621, 13.37], [9.071, 10.106, 13.294], [9.229, 4.766, 13.077], [0.748, 9.237, 13.125], [0.886, 3.847, 13.392], [6.472, 9.111, 13.195], [6.794, 3.551, 13.435], [1.985, 6.726, 13.436], [1.732, 0.871, 13.358], [7.405, 6.571, 13.298], [7.294, 0.813, 13.018], [4.695, 7.3, 12.981], [4.635, 1.689, 13.334], [10.01, 7.456, 13.337], [9.883, 1.962, 13.42], [2.728, 8.306, 11.944], [2.761, 2.77, 12.359], [8.304, 8.299, 11.929], [8.326, 2.777, 11.934], [-0.16, 0.122, 12.316], [0.127, 5.676, 12.29], [5.381, -0.166, 12.233], [5.696, 5.383, 12.245], [0.909, 7.354, 10.934], [0.934, 1.842, 11.01], [6.465, 7.285, 10.86], [6.417, 1.813, 10.897], [3.71, 6.407, 10.89], [3.676, 0.93, 10.994], [9.304, 6.46, 10.894], [9.244, 0.928, 10.918], [4.583, 9.22, 10.89], [4.597, 3.67, 10.994], [10.136, 9.303, 10.905], [10.202, 3.739, 10.921], [1.778, 10.185, 10.938], [1.854, 4.589, 11.006], [7.294, 10.132, 10.872], [7.375, 4.608, 10.911], [2.741, 8.297, 9.832], [2.761, 2.764, 9.776], [8.304, 8.298, 9.847], [8.313, 2.768, 9.838], [0.006, 0.036, 9.698], [0.041, 5.527, 9.699], [5.489, 0.004, 9.712], [5.526, 5.486, 9.708], [3.703, 10.123, 8.545], [3.703, 4.593, 8.545], [9.233, 10.123, 8.545], [9.233, 4.593, 8.545], [0.938, 9.233, 8.545], [0.938, 3.702, 8.545], [6.468, 9.233, 8.545], [6.468, 3.702, 8.545], [1.828, 6.468, 8.545], [1.828, 0.938, 8.545], [7.358, 6.468, 8.545], [7.358, 0.938, 8.545], [4.593, 7.358, 8.545], [4.593, 1.828, 8.545], [10.123, 7.358, 8.545], [10.123, 1.828, 8.545], [0.0, 11.06, 7.391], [0.0, 5.53, 7.391], [5.53, 11.06, 7.391], [5.53, 5.53, 7.391], [2.765, 8.295, 7.383], [2.765, 2.765, 7.383], [8.295, 8.295, 7.383], [8.295, 2.765, 7.383], [0.929, 7.368, 6.202], [0.929, 1.838, 6.202], [6.459, 7.368, 6.202], [6.459, 1.838, 6.202], [3.692, 6.459, 6.202], [3.692, 0.929, 6.202], [9.222, 6.459, 6.202], [9.222, 0.929, 6.202], [4.601, 9.222, 6.202], [4.601, 3.692, 6.202], [10.132, 9.222, 6.202], [10.132, 3.692, 6.202], [1.838, 10.131, 6.202], [1.838, 4.601, 6.202], [7.368, 10.131, 6.202], [7.368, 4.601, 6.202], [2.765, 8.295, 5.5], [2.765, 2.765, 5.5], [8.295, 8.295, 5.5], [8.295, 2.765, 5.5], [0.0, 11.06, 5.506], [0.0, 5.53, 5.506], [5.53, 11.06, 5.506], [5.53, 5.53, 5.506], [16.834, 10.134, 15.468], [10.3, 10.898, 15.48], [7.587, 12.556, 15.527], [14.377, 11.728, 15.618], [11.9, 13.344, 15.626], [9.326, 14.964, 15.516], [6.463, 16.646, 15.49], [15.987, 14.195, 15.628], [13.508, 15.819, 15.635], [11.059, 17.423, 15.488], [8.391, 8.3, 15.431], [15.144, 18.444, 15.513], [12.745, 9.115, 15.546], [14.795, 9.576, 15.507], [8.091, 10.388, 15.396], [16.456, 12.145, 15.495], [12.324, 11.283, 15.517], [9.738, 12.93, 15.517], [7.088, 14.628, 15.509], [15.548, 16.274, 15.518], [13.947, 13.773, 15.682], [11.449, 15.394, 15.533], [8.965, 17.175, 14.993], [6.322, 7.792, 15.255], [13.09, 17.99, 15.518], [10.607, 8.65, 15.308], [6.331, 7.821, 17.483], [10.536, 8.658, 17.469], [8.026, 10.338, 17.487], [14.838, 9.515, 17.582], [12.253, 11.196, 17.628], [9.692, 12.907, 17.59], [7.159, 14.658, 17.573], [16.544, 12.068, 17.622], [13.969, 13.766, 17.67], [11.377, 15.467, 17.632], [8.858, 17.2, 17.588], [15.642, 16.355, 17.632], [13.08, 18.038, 17.586], [16.959, 9.94, 17.557], [10.138, 10.783, 17.565], [7.582, 12.492, 17.581], [14.395, 11.646, 17.642], [11.828, 13.338, 17.646], [9.269, 15.058, 17.579], [6.725, 16.769, 17.557], [16.084, 14.202, 17.642], [13.522, 15.901, 17.647], [10.97, 17.598, 17.56], [8.434, 8.239, 17.53], [15.24, 18.459, 17.572], [12.678, 9.09, 17.592], [16.938, 9.944, 19.689], [10.132, 10.795, 19.689], [7.58, 12.496, 19.689], [14.386, 11.646, 19.689], [11.834, 13.347, 19.689], [9.281, 15.049, 19.689], [6.729, 16.75, 19.689], [16.087, 14.198, 19.689], [13.535, 15.9, 19.689], [10.983, 17.601, 19.689], [8.43, 8.242, 19.689], [15.237, 18.452, 19.689], [12.684, 9.093, 19.689], [14.811, 9.519, 19.689], [8.005, 10.369, 19.689], [16.513, 12.071, 19.689], [12.259, 11.22, 19.689], [9.706, 12.922, 19.689], [7.154, 14.623, 19.689], [15.662, 16.325, 19.689], [13.96, 13.772, 19.689], [11.408, 15.474, 19.689], [8.856, 17.176, 19.689], [6.303, 7.817, 19.689], [13.11, 18.026, 19.689], [10.557, 8.668, 19.689], [6.303, 7.817, 21.802], [10.557, 8.668, 21.802], [8.005, 10.369, 21.802], [14.811, 9.519, 21.802], [12.259, 11.22, 21.802], [9.706, 12.922, 21.802], [7.154, 14.623, 21.802], [16.513, 12.071, 21.802], [13.96, 13.772, 21.802], [11.408, 15.474, 21.802], [8.856, 17.176, 21.802], [15.662, 16.325, 21.802], [13.11, 18.026, 21.802], [16.938, 9.944, 21.802], [10.132, 10.795, 21.802], [7.58, 12.496, 21.802], [14.386, 11.646, 21.802], [11.834, 13.347, 21.802], [9.281, 15.049, 21.802], [6.729, 16.75, 21.802], [16.087, 14.198, 21.802], [13.535, 15.9, 21.802], [10.983, 17.601, 21.802], [8.43, 8.242, 21.802], [15.237, 18.452, 21.802], [12.684, 9.093, 21.802]]}, "notes_on_the_results": {"warnings": ["The ceramic's top, from which the height is taken, is at its highest Mo, and 0.22 Å above the bare face's. Of the atoms in its outer 1 Å, 9 of 16 Mo have risen by 0.12 to 0.23 Å, 1 of 5 B has risen by 0.43 Å, 3 of 16 Mo have sunk by 0.14 to 0.23 Å and 2 of 5 B have sunk by 0.12 to 0.14 Å. The rest have kept their heights within 0.1 Å.", "To fit the cell, the film's area is enlarged by over 5%. The metal's surface energy is that strained film's. The comparison with measurements used unstrained ones, so it doesn't test this one.", "The work to part, the contact angle and any cap on the work of adhesion are the strained film's too. A thick film or a drop would shed the strain, and its values would need a less strained cell."]}, "run_times": ["search of a film's placings with PET-MAD (200 atoms): 121 s on 16 vCPUs (AMD EPYC).", "r²SCAN+rVV10 relaxation of a slab, 5 runs (96 to 200 atoms): 116 to 1,136 s each on 16 vCPUs (AMD EPYC, Intel Xeon).", "r²SCAN+rVV10 relaxation of a metal's crystal and slab, 2 runs (16 atoms): 66 to 81 s each on 16 vCPUs (Intel Xeon)."]}